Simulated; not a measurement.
{"formula": "SrIn2SnCl6", "space_group": "R3", "property": "relaxed structure and formation energy", "method": {"name": "r²SCAN+rVV10", "program": "dft"}, "notes": ["A learned potential took the relaxation's first steps, and DFT finished it. No distortion of lower symmetry was looked for, except any that an order of spins or orbitals brings, so the crystal may be unstable against one.", "The values with spin–orbit coupling rest on a further run, with no atom moved. All the others leave it out.", "The hull is built from a list of measured and predicted phases of these elements, in the same method. Most of those were relaxed by a learned potential and then loosely by DFT, which in a few left the potential's cell as it was.", "A label such as In1 counts that element's sites, in the structure's order.", "The formation energy is relative to fcc Sr (ferromagnetic in r²SCAN+rVV10, unlike the real metal; the moments lower that metal by about 8 meV per Sr atom), fcc In, grey Sn and Cl₂ molecules.", "Our list of phases has no other structure of this formula, so none was compared.", "The gap of a halide in r²SCAN+rVV10 is typically 25 to 35% too narrow, by our tests."], "caution": "Some of these results are doubtful; see the notes after them.", "values": {"formation_energy_eV_per_atom": -1.581, "energy_above_hull_meV_per_atom": 88, "cohesive_energy_eV_per_atom": 3.44, "band_gap_eV": 2.97, "gap_is_direct": true, "least_direct_gap_eV": 2.97, "density_g_per_cm3": 3.69, "volume_Å3_per_atom": 29.15, "magnetic_order": "none", "formation_energy_with_spin_orbit_eV_per_atom": -1.575, "band_gap_with_spin_orbit_eV": 2.94, "least_direct_gap_with_spin_orbit_eV": 2.94, "dimensions_of_bonding": 3, "is_polar": true, "nearest_neighbours_Å": {"Sn–Cl": 2.74, "Sr–Cl": 2.89, "In–Cl": 2.95}, "neighbours": {"Sr": "6 Cl (3 at 2.89 and 3 at 2.91 Å) and 1 In at 3.86 Å", "In1": "6 Cl (3 at 2.95 and 3 at 3.31 Å)", "In2": "6 Cl (3 at 3.00 and 3 at 3.20 Å) and 1 Sr at 3.86 Å", "Sn": "6 Cl (3 at 2.74 and 3 at 2.94 Å)", "Cl1": "1 Sr at 2.89 Å, 1 Sn at 2.94 Å and 2 In at 2.95 and 3.20 Å", "Cl2": "1 Sn at 2.74 Å, 1 Sr at 2.91 Å and 2 In at 3.00 and 3.31 Å"}, "shortest_distances_of_other_pairs_Å": {"In–Sn": 3.85}, "lowest_mixture_of_other_formulas": [{"formula": "InCl3", "space_group": "C2/m", "share_of_atoms": 0.333, "formation_energy_eV_per_atom": -1.461, "structure_is_by_analogy": true}, {"formula": "SrCl2", "space_group": "Pnma", "share_of_atoms": 0.3, "formation_energy_eV_per_atom": -2.932, "structure_is_by_analogy": true}, {"formula": "In7Cl9", "space_group": "Pa-3", "share_of_atoms": 0.267, "formation_energy_eV_per_atom": -1.137, "structure_is_from": "the Materials Project"}, {"formula": "Sn", "share_of_atoms": 0.1}], "energy_above_that_mixture_meV_per_atom": 88}, "structure": {"cell": {"a": 7.995, "c": 15.797}, "sites": [["Sr", "3a", 0, 0, 0], ["In", "3a", 0, 0, 0.2579], ["In", "3a", 0, 0, 0.7559], ["Sn", "3a", 0, 0, 0.5014], ["Cl", "9b", 0.06, 0.4196, 0.7929], ["Cl", "9b", 0.0574, 0.6211, 0.2834]], "relaxed_in": "r²SCAN+rVV10", "before_relaxation": {"source": "a calculated one from the Alexandria database", "space_group": "R3", "cell": {"a": 7.8, "c": 19.472}, "sites": [["Sr", "3a", 0, 0, 0], ["In", "3a", 0, 0, 0.2134], ["In", "3a", 0, 0, 0.7144], ["Sn", "3a", 0, 0, 0.5016], ["Cl", "9b", 0.0252, 0.4082, 0.7636], ["Cl", "9b", 0.027, 0.6052, 0.261]]}}, "notes_on_the_results": {"notes": ["The crystal's relaxation moved far from the starting structure.", "Through its 6 Cl, Sr shares a face with 1 In, edges with 3 In, and corners with 3 In and 6 Sn. Through its 6 Cl, In1 shares a face with 1 Sr, edges with 3 Sn, and corners with 3 Sr and 6 In (In–Cl–In 114 to 120°). Through its 6 Cl, In2 shares a face with 1 Sn, edges with 3 Sr, and corners with 6 In (In–Cl–In 114 to 120°) and 3 Sn. Through its 6 Cl, Sn shares a face with 1 In, edges with 3 In, and corners with 6 Sr and 3 In.", "The SrCl₂ in the mixture lies 9 meV per atom below a measured form, which is in space group Fm-3m (COD 1541509).", "No moments survive from a start with parallel spins.", "The band gap is direct, at the zone-boundary point k = (0, 0, 1.5). Here k is in the reciprocal axes of the conventional cell."], "on_the_method": {"known_error": "On compounds with a large volume per atom in our tests, it missed measured formation enthalpies by 0.06 eV per atom and volumes by 1.7% on average. Its competing phases and elements may have used any of our builds. Put on one zero, their energies agreed within 0.13 meV per atom in nine of ten, but about one magnetic run in fifty ended in another state."}}, "run_times": {"relaxation_and_ground_state": ["The learned potential PET-MAD, first guess at the structure, which DFT may not use (10 atoms): 12 s on 4 vCPUs (AMD EPYC).", "r²SCAN+rVV10 single point, 2 runs (10 atoms, 3×3×3 k-mesh): 6 s and 11 s (spin-polarised) on 4 vCPUs.", "r²SCAN+rVV10 relaxation (10 atoms, 3×3×3 k-mesh, 11 steps): 25 s on 4 vCPUs (Intel Xeon).", "r²SCAN+rVV10 relaxation, 2 runs (10 atoms, 2 steps): 6 s (50 k-points) and 10 s (162 k-points) on 16 vCPUs (Intel Xeon).", "r²SCAN+rVV10 single point with band energies (10 atoms, 50 k-points, bands at 40 k-points): 7 s on 16 vCPUs (Intel Xeon).", "r²SCAN+rVV10 single point with band energies (10 atoms, 50 k-points, bands at 3 k-points): 8 s on 4 vCPUs (Intel Xeon).", "r²SCAN+rVV10+SOC single point with band energies (10 atoms, 3×3×3 k-mesh, bands at 7 k-points): 9 s on 16 vCPUs (Intel Xeon).", "Together these used 13 vCPU-minutes."]}}